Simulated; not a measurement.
{"formula": "KNaHfO3", "space_group": "C2/c", "property": "refractive index and optical absorption", "method": {"name": "r²SCAN by independent particles, moved to HSE06's gap, without excitons, local fields, phonons or spin–orbit coupling", "program": "dft", "known_error": "In our tests on 54 crystals with direct gaps over 1.2 eV, it missed the refractive index measured below the gap by 3% on average, while Abbe numbers were about a quarter too high, and absorption near the edge was often only half the measured."}, "notes": ["The remaining notes are on the crystal's structure and ground state.", "The gap in r²SCAN is typically 20 to 30% too narrow, by our tests."], "values": {"refractive_index_at_long_wavelengths": 1.72, "electronic_permittivity": 2.96, "refractive_index_at_589_nm": 1.75, "refractive_index_at_589_nm_by_polarisation": {"nearly perpendicular to the bc plane": 1.7, "at 3° from c": 1.76, "along b": 1.78}, "birefringence_at_long_wavelengths": 0.074, "birefringence_at_589_nm": 0.078, "abbe_number": 45, "onset_of_direct_absorption_at_1_per_μm_eV": 5.56, "onset_above_band_gap_eV": 0.34, "onset_of_direct_absorption_at_10_per_μm_eV": 6.66, "direct_absorption_at_589_nm_per_μm": 0, "efficiency_of_an_ideal_solar_cell_0.5_μm_thick_by_direct_absorption_percent": 0.0}, "structure": {"cell": {"a": 5.888, "b": 11.425, "c": 5.731, "beta": 96.83}, "sites": [["K", "4e", 0, 0.2355, 0.25], ["Na", "4e", 0, 0.9238, 0.25], ["Hf", "4e", 0, 0.5574, 0.25], ["O", "4e", 0, 0.7247, 0.25], ["O", "8f", 0.2225, 0.4775, 0.5001]], "relaxed_in": "r²SCAN", "starting_structure": "a calculated one, made by putting other elements into a structure from the Materials Project or the Crystallography Open Database and relaxing it with the learned potential PET-OMat"}, "ground_state": {"method": "r²SCAN", "program": "dft", "energy_above_hull_meV_per_atom": 60, "magnetic_order": "none"}, "notes_on_the_results": {"notes": ["Every transition is moved up by 0.89 eV, which makes the least direct gap 5.23 eV, as in HSE06. That is also its band gap.", "The transition across r²SCAN's least direct gap, at Γ, is weak: its Kane energy 2|p|²/m is 0.05 eV, as a mean over polarisations. The first transition at that point whose mean Kane energy is 1 eV or more lies 1.26 eV higher.", "Direct absorption that is under 1 per μm, but can still matter in a thick piece, begins at the least direct gap of 5.23 eV.", "Some polarisation reaches 1 per μm at 5.41 eV, and at 6.11 eV all of them do, a spread of 0.70 eV. The first polarisation lies at 37° from a and the last along b, 90° apart.", "Up to 12 eV, the mean ε₂, smoothed by 0.1 eV, has peaks of 2.0 at 7.0 eV and 4.4 at 8.7 eV.", "The onsets share the error of HSE06's gap. In our tests on crystals other than halides to which it gave 4 to 6 eV, HSE06 missed 14 measured band gaps by 0.4 eV on average, nearly always too narrow, and 28 edges of absorption by as much, either way."]}, "run_times": {"this_property": ["HSE06 single point with band energies (12 atoms, 32 k-points, bands at 2 k-points): 20 s on 16 vCPUs (Intel Xeon).", "r²SCAN single point with independent-particle optics (12 atoms, 90 k-points, 112 bands, k·p interpolation between the k-points): 75 s on 4 vCPUs (Intel Xeon).", "r²SCAN single point with independent-particle optics (12 atoms, 90 k-points, 1 k-point for the optics, 33 empty bands): 26 s on 4 vCPUs (Intel Xeon).", "Together these used 12 vCPU-minutes."]}}